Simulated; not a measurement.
{"formula": "InB5O8(OH)2", "space_group": "C2", "property": "spin–orbit splittings at the band edges", "method": {"name": "r²SCAN with spin–orbit coupling", "program": "dft", "known_error": "In our tests on 11 semiconductors with no atom heavier than tellurium, r²SCAN's split-off energies were typically 5% under the measured ones (in Carrier and Wei, arXiv:cond-mat/0403409), while its gaps are usually too narrow, and its spin splittings have had only one test against measurement (Sakano et al., arXiv:1205.3005)."}, "notes": ["The bands, and so the gap, were made self-consistent with spin–orbit coupling, with no atom moved.", "Coordinates of k are in the reciprocal axes of the conventional cell.", "The remaining notes are on the crystal's structure and ground state.", "The gap in r²SCAN is typically 20 to 30% too narrow, by our tests."], "values": {"r²SCAN_gap_without_the_coupling_eV": 5.39, "r²SCAN_gap_with_the_coupling_eV": 5.39, "valence_top_at": "near k = (0.07, 0.57, −0.29)", "conduction_bottom_at": "Γ", "valence_spin_splitting_meV": 3, "conduction_spin_splitting_meV": 0, "conduction_spin_splitting_coefficient_α_eV_Å": "under 0.05"}, "structure": {"cell": {"a": 4.377, "b": 7.856, "c": 8.594, "beta": 104}, "sites": [["In", "2a", 0, 0.0009, 0], ["H", "4c", 0.2197, 0.4819, 0.4248], ["B", "2b", 0, 0.7451, 0.5], ["B", "4c", 0.0966, 0.6725, 0.2246], ["B", "4c", 0.1129, 0.343, 0.22], ["O", "4c", 0.1403, 0.646, 0.3953], ["O", "4c", 0.1831, 0.5116, 0.1558], ["O", "4c", 0.2289, 0.3207, 0.819], ["O", "4c", 0.2395, 0.7075, 0.8501], ["O", "4c", 0.2466, 0.8525, 0.6037]], "relaxed_in": "r²SCAN", "starting_structure": "a calculated one from the Materials Cloud three-dimensional crystals database, as copied in the data set Massive Atomic Diversity"}, "ground_state": {"method": "r²SCAN", "program": "dft", "energy_above_hull_meV_per_atom": 0, "magnetic_order": "none"}, "notes_on_the_results": {"notes": ["Without the coupling, neither edge is a threefold level that lies clear of the other bands, so no split-off energy is given.", "Spins at the valence edge: the band's two branches lie 3.3 meV apart. The edge is a valley away from the k-points at which time reversal makes them meet, so it has no linear coefficient.", "Spins at the conduction edge: the band's two branches lie within 1 meV of each other. Near Γ they have no splitting that is linear in k, or one with a coefficient under 0.05 eV Å. The fit gives about 0.005, which is too small to be resolved here."]}, "run_times": {"this_property": ["r²SCAN+SOC single point with band energies (18 atoms, 75 k-points, with a search for the band edges over many further k-points): 28 s on 16 vCPUs (AMD EPYC)."]}}